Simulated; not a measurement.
{"formula": "BeGeAs2", "space_group": "I-42d", "property": "core-level binding energy in X-ray photoemission", "of": {"line": "As 3d5/2"}, "method": {"name": "HSE06 without the valence electrons' spin–orbit coupling, with a core electron taken out of one atom in a supercell of 64 atoms, and the valence electrons relaxed (ΔSCF)", "program": "dft", "known_error": "In our tests without moments, this calculation in HSE06 put 15 measured lines of elements past Ti too low by 0.4 to 2.8 eV, so only differences between one element's crystals should be set against measurements."}, "notes": ["The hole leaves the supercell charged. The DFT code adds 0.17 eV for its periodic images, with the electrons' permittivity of 11.1 to 11.2 that it gives in r²SCAN.", "Counted from the valence band's top, an energy tells as much of that top as of the atom's charge, and a spectrum that is counted from the Fermi level would lie higher.", "The energies are the calculation's own, with no measured line to set their scale. In the supercell, the DFT code's search for a lower state of the electrons was off. Satellites, vibrations and surfaces are left out."], "values": {"binding_energy_from_the_valence_band_top_eV": 40.33, "counted_from": "the valence band's top"}, "structure": {"cell": {"a": 5.4, "c": 10.849}, "sites": [["Be", "4a", 0, 0, 0], ["Ge", "4b", 0, 0, 0.5], ["As", "8d", 0.2217, 0.25, 0.125]], "relaxed_in": "r²SCAN", "starting_structure": "a calculated one from the Materials Project"}, "ground_state": {"method": "r²SCAN", "program": "dft", "energy_above_hull_meV_per_atom": 0, "magnetic_order": "none"}, "notes_on_the_results": {"notes": ["The same calculation in plain r²SCAN gives 41.41 eV. Part of that difference is the core's own, and alike in all of the element's crystals.", "The remaining notes are on the crystal's structure and ground state.", "At its size, the gap in r²SCAN is typically 20 to 40% too narrow, by our tests, and can be under half the real one."]}, "run_times": {"this_property": ["HSE06 single point (8 atoms, 72 k-points): 17 s on 16 vCPUs (AMD EPYC).", "r²SCAN DFPT permittivity and Born charges with their ground state (8 atoms, 200 k-points, 11×11×11 k-mesh for the density and further k-points of its own for the field's response): 62 s on 16 vCPUs (AMD EPYC).", "pydefect, image-charge correction: 2 s on 4 vCPUs (AMD EPYC).", "HSE06 ΔSCF core-level binding energy from a ground state and a spin-polarised core-hole run (64 atoms, 9 k-points): 21 min on 32 vCPUs (AMD EPYC).", "r²SCAN single point (8 atoms, 72 k-points): 8 s on 4 vCPUs (AMD EPYC).", "r²SCAN ΔSCF core-level binding energy from a ground state and a spin-polarised core-hole run (64 atoms, 9 k-points): 2.4 min on 16 vCPUs (AMD EPYC).", "Together these used 12 vCPU-hours."]}}